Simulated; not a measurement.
{"formula": "Sc2NbCu", "space_group": "P4/mmm", "property": "plasma frequency and Fermi velocity", "method": {"name": "r²SCAN", "program": "The DFT code and BoltzTraP2 26.3.1", "known_error": "In our tests on 28 metals, its plasma frequencies missed the measured ones by 13% in the median and were mostly too high, most of all in the magnets Fe and FeSn, at 1.7 and 2.6 times the measured."}, "notes": ["BoltzTraP2 interpolated the bands from 252 irreducible k-points. The sums over the Fermi surface are at 300 K, without spin–orbit coupling. The plasma frequency is Drude's, unscreened. All electrons are taken to have one mean free path λ, which isn't calculated. Correlations that make electrons heavier are left out."], "values": {"plasma_frequency_eV": 4.14, "rms_fermi_velocity_1e5_m_per_s": 3.97, "resistivity_times_mean_free_path_1e-16_ohm_m2": 11.9, "lowest_plasma_frequency_eV": 3.73, "highest_plasma_frequency_eV": 4.33, "resistivity_times_mean_free_path_along_best_axis_1e-16_ohm_m2": 11.0, "resistivity_times_mean_free_path_along_worst_axis_1e-16_ohm_m2": 14.3}, "structure": {"cell": {"a": 3.085, "c": 7.845}, "sites": [["Sc", "2g", 0, 0, 0.2776], ["Nb", "1c", 0.5, 0.5, 0], ["Cu", "1d", 0.5, 0.5, 0.5]], "relaxed_in": "r²SCAN", "starting_structure": "a calculated one from the Alexandria database"}, "ground_state": {"method": "r²SCAN", "program": "dft", "energy_above_hull_meV_per_atom": 114, "magnetic_order": "none"}, "notes_on_the_results": {"notes": ["The plasma frequency is 4.33 eV in the ab plane and 3.73 along c, with a root mean square of 4.14. On their own k-mesh, these sums have 0.78 states per eV and atom at the Fermi level.", "The resistivity times λ is 11.0 × 10⁻¹⁶ Ω m² in the ab plane and 14.3 along c, with a harmonic mean of 11.9."]}, "run_times": {"this_property": ["r²SCAN single point with band energies, 3 runs (4 atoms, 588 k-points): from 7 s (bands at 105 k-points) to 10 s (bands at 320 k-points) on 4 vCPUs (AMD EPYC), summing to 26 s.", "BoltzTraP2, band interpolation and Boltzmann transport, 2 runs (4 atoms): 3 s (4 bands, 105 irreducible k-points) and 4 s (5 bands, 252 irreducible k-points) on 4 vCPUs (AMD EPYC).", "Together these used 2.2 vCPU-minutes."]}}